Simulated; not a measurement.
{"formula": "TiCo4Au", "space_group": "F-43m", "property": "magnetic ground state among collinear orders", "method": {"name": "r²SCAN", "program": "dft", "known_error": "On metals of V to Ni other than oxides and halides in our tests, it told rightly whether a magnet has a net moment or is an antiferromagnet in 82 of 96, made strong magnets' net moments 14% too large on average, and gave moments to 13 of 22 that have no magnetic order. Its competing phases and elements may have used any of our builds. Put on one zero, their energies agreed within 0.13 meV per atom in nine of ten, but about one magnetic run in fifty ended in another state."}, "notes": ["The moments are spins alone, and a site's is that within a sphere whose radius is about 0.4 of its atom's shortest bond.", "The values with spin–orbit coupling rest on a further run, with no atom moved and the spins started along c. All the others leave it out.", "Moments that are too large can reverse the polarisation's sign, as they do in iron.", "r²SCAN puts the magnetic metals Cr, Fe and Co too low in energy beside many of their compounds, so one that has been made can seem unstable, most of all where that element is among its competing phases.", "In our tests r²SCAN made most magnetic metals' net moments too large, a few by over half. A weak moment can be several times too large, and even a large one may not be real."], "caution": "Some of these results are doubtful; see the notes after them.", "structure": {"cell": {"a": 6.73}, "sites": [["Ti", "4a", 0, 0, 0], ["Co", "16e", 0.6258, 0.6258, 0.6258], ["Au", "4c", 0.25, 0.25, 0.25]], "relaxed_in": "r²SCAN", "starting_structure": "a calculated one from the Alexandria database"}, "values": {"magnetic_order": "ferrimagnetic", "kind_of_order_is_decided_in_this_method": true, "net_moment_μB_per_formula_unit": 5.94, "magnetisation_T": 0.91, "site_moments_μB": {"Ti": -0.85, "Co": 1.86}, "spin_polarisation_at_fermi_level_percent": -43, "with_spin_orbit": {"sizes_of_spin_moments_μB": {"Ti": 0.89, "Co": 1.83}, "net_spin_moment_μB_per_formula_unit": 5.73}, "without_it_on_the_same_k_points": {"sizes_of_spin_moments_μB": {"Ti": 0.91, "Co": 1.83}, "net_spin_moment_μB_per_formula_unit": 5.7}, "list_of_orders": [{"order": "the ground state's order (spins opposed in none of the Co–Co pairs at 2.36 Å, none at 2.40 Å and all of the Co–Ti pairs at 2.79 Å)", "energy_meV_per_magnetic_atom": 0}, {"order": "spins opposed in none of the Co–Co pairs at 2.36 Å, half at 2.40 Å and 3/4 of the Co–Ti pairs at 2.79 Å (0.5 μB on Ti)", "energy_meV_per_magnetic_atom": 97}, {"order": "spins opposed in half of the Co–Co pairs at 2.36 Å and none at 2.40 Å (0.1 μB on Ti)", "energy_meV_per_magnetic_atom": 129}]}, "ground_state": {"method": "r²SCAN", "program": "dft", "energy_above_hull_meV_per_atom": 55}, "notes_on_the_results": {"notes": ["By their coarse meshes of k-points, the list's energies can be several meV off.", "The polarisation is averaged over about 0.1 eV, and is negative since it favours the minority spin.", "This is the lowest state found from 12 collinear starts. The list's distances and energies, per Co, are from rougher runs with fewer k-points, on the structure relaxed from parallel spins. Some spins of a parallel start turned over by themselves, so there is no relaxed parallel state to compare with. The list leaves out further states, from +130 up."]}}